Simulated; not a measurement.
{"formula": "TiRuRhGa", "space_group": "F-43m", "property": "Seebeck coefficient against doping and temperature", "of": {"carriers": "electrons"}, "method": {"name": "Boltzmann equation at a constant relaxation time, on HSE06's bands with spin–orbit coupling, as our own script fitted them to its levels and r²SCAN's", "program": "The DFT code and BoltzTraP2 26.3.1", "known_error": "In our tests on five undoped semimetals at 300 K, it had the wrong sign in two, and missed the measured coefficients by 8 to 79 μV/K, while it gave another, Fe₂VAl, a false gap of about 1 eV. In later tests with the DFT code on ScAs and WSi₂, whose bands overlap by over 1 eV, it had the right signs, and missed their small coefficients by up to 7 μV/K. Our only test on a doped crystal whose bands overlap by over 0.1 eV in r²SCAN was Cu₃SbSe₄, which is really a semiconductor, and there it missed measured coefficients by up to 370 μV/K."}, "notes": ["BoltzTraP2 interpolated the bands from 171 k-points that symmetry leaves distinct, and misses further points near the edges by about 3 meV.", "In an intermetallic compound of a transition metal, HSE06 can make the gap far too wide.", "The undoped values hang on the gap, and the coefficient above all on the assumption that electrons and holes have the same relaxation time.", "Each mass is that of one parabolic band with as many electrons and the same conductivity or Seebeck coefficient. Those are of the electrons alone, and count the undoped crystal's own among them.", "While one sign of carrier conducts, the coefficient depends on how the relaxation time changes with energy, and not on its length. The second set of values has scattering in proportion to the density of states, which in doped crystals missed measurements by more, nearly always falling short, and sometimes had the wrong sign.", "The highest power factor is sought among the dopings of 10¹⁷ to 10²¹ per cm³ that give the coefficient the carriers' own sign, and leave the Fermi level within 0.5 eV of the gap.", "Doping only moves the Fermi level in the static crystal's bands, which is crude at 10²¹ per cm³. Phonon drag and polarons are left out, and whether the crystal can be so doped or so heated isn't calculated."], "caution": "Some of these results are doubtful; see the notes after them.", "values": {"net_doping_per_cm3": [1e+18, 1e+19, 1e+20, 1e+21], "seebeck_coefficient_microvolt_per_K": {"300 K": [-36, -263, -222, -61], "600 K": [5, -28, -206, -111], "900 K": [17, 6, -97, -143]}, "seebeck_coefficient_with_scattering_by_density_of_states_microvolt_per_K": {"300 K": [196, 159, -154, -39], "600 K": [135, 139, 95, -65], "900 K": [112, 114, 120, -36]}, "conductivity_over_relaxation_time_1e18_per_ohm_m_s": {"300 K": [0.88, 1.2, 8.0, 63], "600 K": [5.6, 5.5, 8.4, 56], "900 K": [12, 12, 13, 50]}, "undoped_seebeck_coefficient_microvolt_per_K": {"300 K": 1, "600 K": 9, "900 K": 18}, "undoped_seebeck_coefficient_with_scattering_by_density_of_states_microvolt_per_K": {"300 K": 193, "600 K": 135, "900 K": 112}, "undoped_conductivity_over_relaxation_time_1e18_per_ohm_m_s": {"300 K": 0.89, "600 K": 5.6, "900 K": 13}, "undoped_carriers_of_each_sign_per_cm3": {"300 K": 3.8e+18, "600 K": 2.7e+19, "900 K": 6.8e+19}, "fermi_level_above_the_conduction_band_bottom_eV": {"300 K": [-0.09, -0.06, 0.0, 0.12], "600 K": [-0.13, -0.12, -0.06, 0.1], "900 K": [-0.17, -0.17, -0.11, 0.07]}, "conductivity_mass_in_electron_masses": {"300 K": [0.34, 0.34, 0.35, 0.45], "600 K": [0.42, 0.42, 0.42, 0.5], "900 K": [0.5, 0.5, 0.5, 0.57]}, "seebeck_mass_in_electron_masses": {"300 K": [2.6, 2.6, 2.5, 2.1], "600 K": [2.3, 2.3, 2.3, 2.1], "900 K": [2.1, 2.1, 2.1, 2.0]}, "highest_power_factor_over_relaxation_time_1e10_W_per_m_K2_s": {"300 K": 44, "600 K": 79, "900 K": 100}, "doping_at_that_power_factor_per_cm3": {"300 K": 2e+20, "600 K": 5e+20, "900 K": 1e+21}, "seebeck_coefficient_at_that_power_factor_microvolt_per_K": {"300 K": -162, "600 K": -156, "900 K": -145}, "gap_of_these_bands_eV": 0.09}, "structure": {"cell": {"a": 6.054}, "sites": [["Ti", "4a", 0, 0, 0], ["Ru", "4c", 0.25, 0.25, 0.25], ["Rh", "4d", 0.75, 0.75, 0.75], ["Ga", "4b", 0.5, 0.5, 0.5]], "relaxed_in": "r²SCAN", "starting_structure": "a calculated one from the Alexandria database"}, "ground_state": {"method": "r²SCAN", "program": "dft", "energy_above_hull_meV_per_atom": 0, "magnetic_order": "none"}, "notes_on_the_results": {"notes": ["The bands are r²SCAN's, corrected by a fit to HSE06's own levels at 75 k-points. Near the edges the fit misses a point that is left out of it by about 15 meV, on average.", "The bands have a gap of 0.09 eV, against an overlap of 0.22 eV in r²SCAN with spin–orbit coupling. A narrow gap or an overlap can change much with the method, and these results with it.", "Within 0.3 eV of their bottom, the conduction bands have minima at a point near k = (0.1, 0, 0) (6 valleys). Here k is in the reciprocal axes of the conventional cell. Near the valence band's top the fit misses one of HSE06's own levels by 30 meV. Valleys with a barrier of under 15 meV between them count as one.", "If the real crystal has a gap, even HSE06 may leave it too narrow or closed, since the structure was relaxed without one, which can move the bonds that set it.", "The undoped crystal's own electrons and holes change the coefficient by 10 μV/K or more up to 10¹⁹ per cm³ at 300 K, up to 10²⁰ at 600 K and up to 10²⁰ at 900 K, and the second set's often at heavier doping and lower temperature too. Those values, of which some even have their sign reversed, hang on the gap, and on giving electrons and holes the same relaxation time."]}, "run_times": {"this_property": ["r²SCAN+SOC single point with band energies, 5 runs (4 atoms, 1,024 k-points): from 17 s (bands at 10 k-points) to 30 s (bands at 108 k-points) on 4 vCPUs (AMD EPYC), summing to 1.8 min.", "r²SCAN+SOC single point with band energies (4 atoms, 1,024 k-points, bands at 159 k-points): 13 s on 16 vCPUs (AMD EPYC).", "Gaussian-process model of a hybrid's correction to the bands, 4 runs: 2 s each on 4 vCPUs, summing to 8 s.", "HSE06+SOC single point with band energies, 3 runs (4 atoms, 5×5×5 k-mesh, light settings): from 28 s (bands at 20 k-points) to 35 s (bands at 25 k-points) on 16 vCPUs (AMD EPYC), summing to 95 s.", "BoltzTraP2, band interpolation and Boltzmann transport (4 atoms, 12 bands, 171 irreducible k-points): 20 s on 4 vCPUs (AMD EPYC).", "BoltzTraP2, band interpolation and search for valleys (4 atoms, 12 bands, 171 irreducible k-points): 26 s on 4 vCPUs (AMD EPYC).", "Together these used 40 vCPU-minutes."]}}